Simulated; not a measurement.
{"formula": "BaMgSi", "space_group": "Pnma", "property": "relaxed structure and formation energy", "method": {"name": "r²SCAN", "program": "dft", "known_error": "On alloys and other crystals with few anions or none in our tests, it missed measured formation enthalpies by 0.05 eV per atom and volumes by 1.5% on average. Its competing phases and elements may have used one too. Put on one zero, their energies agreed within 0.13 meV per atom in nine of ten, but about one magnetic run in fifty ended in another state."}, "notes": ["A learned potential took the relaxation's first steps, and DFT finished it. No distortion of lower symmetry was looked for, except any that an order of spins or orbitals brings, so the crystal may be unstable against one.", "The hull is built from a list of measured and predicted phases of these elements, in the same method. Most of those were relaxed by a learned potential and then loosely by DFT, which in a few left the potential's cell as it was.", "The formation energy is relative to bcc Ba, hcp Mg and diamond Si.", "The relaxed crystal is itself among the listed phases, one from the Materials Project."], "caution": "Some of these results are doubtful; see the notes after them.", "structure": {"cell": {"a": 8.227, "b": 4.787, "c": 8.505}, "sites": [["Ba", "4c", 0.0125, 0.25, 0.18], ["Mg", "4c", 0.1411, 0.25, 0.5672], ["Si", "4c", 0.2989, 0.25, 0.8928]], "relaxed_in": "r²SCAN", "before_relaxation": {"source": "a calculated one from the Open Quantum Materials Database", "space_group": "Pnma", "cell": {"a": 8.206, "b": 4.771, "c": 8.615}, "sites": [["Ba", "4c", 0.0124, 0.25, 0.1806], ["Mg", "4c", 0.1406, 0.25, 0.5645], ["Si", "4c", 0.2965, 0.25, 0.8927]]}}, "values": {"formation_energy_eV_per_atom": -0.424, "energy_above_hull_meV_per_atom": 53, "cohesive_energy_eV_per_atom": 3.23, "band_gap_eV": 0.28, "gap_is_direct": true, "least_direct_gap_eV": 0.28, "density_g_per_cm3": 3.76, "volume_Å3_per_atom": 27.91, "magnetic_order": "none", "dimensions_of_bonding": 3, "is_polar": false, "nearest_neighbours_Å": {"Mg–Si": 2.84, "Ba–Si": 3.38}, "neighbours": {"Ba": "5 Si (2 at 3.38, 1 at 3.39 and 2 at 3.56 Å), 6 Mg (3 at 3.46, 1 at 3.71 and 2 at 3.84 Å) and 2 Ba at 3.89 Å [1 more Si at 4.04 Å]", "Mg": "4 Si (1 at 2.84, 2 at 2.86 and 1 at 3.06 Å), 6 Ba (3 at 3.46, 1 at 3.71 and 2 at 3.84 Å) and 2 Mg at 3.52 Å", "Si": "4 Mg (1 at 2.84, 2 at 2.86 and 1 at 3.06 Å) and 5 Ba (2 at 3.38, 1 at 3.39 and 2 at 3.56 Å) [1 more Ba at 4.04 Å]"}, "lowest_mixture_of_other_formulas": [{"formula": "BaMg2Si2", "space_group": "I4/mmm", "share_of_atoms": 0.576, "formation_energy_eV_per_atom": -0.403, "structure_is_from": "the Materials Project"}, {"formula": "Ba2Si", "space_group": "Pnma", "share_of_atoms": 0.309, "formation_energy_eV_per_atom": -0.448, "structure_is_from": "the Materials Project"}, {"formula": "Ba2Mg17", "space_group": "R-3m", "share_of_atoms": 0.115, "formation_energy_eV_per_atom": -0.068, "structure_is_from": "the Materials Project"}], "energy_above_that_mixture_meV_per_atom": -45}, "measured": ["Measured on BaMgSi (anti-PbFCl type, P4/nmm): density 3.76 g/cm³ (from cell volume, X-ray).", "Measured on BaMgSi (anti-PbFCl type, P4/nmm): density 3.81 g/cm³ (directly measured density).", "Measured on BaMgSi (P4/nmm): volume 27.88 Å³/atom (diffraction)."], "notes_on_the_results": {"notes": ["With a gap as narrow as this crystal's, r²SCAN can put the wrong valley lowest, as it does in Ge.", "The crystal lies 53 meV per atom above another structure of this formula, a measured one (COD 9008329) in space group P4/nmm. That structure has a formation energy of −0.477 eV per atom and 28.4 Å³ per atom, and is listed with 6 atoms in its primitive cell. On its own mesh of k-points, that structure's gap is zero in r²SCAN.", "No moments survive from a start with parallel spins.", "The band gap is direct, at Γ.", "In r²SCAN, a gap as narrow as this crystal's is often half the real one, or less."]}, "run_times": {"relaxation_and_ground_state": ["r²SCAN single point, 4 runs (12 atoms): from 7 s (54 k-points, light settings) to 15 s (45 k-points, spin-polarised) on 4 vCPUs (AMD EPYC), summing to 43 s.", "r²SCAN relaxation (12 atoms, 54 k-points, 6 steps): 9 s on 16 vCPUs (AMD EPYC).", "r²SCAN single point with band energies (12 atoms, 72 k-points, bands at 102 k-points): 10 s on 16 vCPUs (AMD EPYC).", "r²SCAN single point with band energies, 3 runs (12 atoms, 72 k-points): from 7 s (bands at 10 k-points) to 10 s (bands at 19 k-points) on 4 vCPUs (AMD EPYC), summing to 24 s.", "Together these used 9.5 vCPU-minutes."]}}